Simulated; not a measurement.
{"formula": "CrNi2Rh", "space_group": "P4/mmm", "property": "electric field gradients and quadrupole couplings", "method": {"name": "r²SCAN", "program": "our DFT code", "known_error": "In our tests on 74 crystals, none a known magnet or with a U, 83 quadrupole couplings lay typically 10% from the measured ones, but small ones can be far off, and in four salts with nearly degenerate d orbitals Fe's Mössbauer splittings were mostly 1.6 to 3 times too large."}, "notes": ["The gradients are for atoms at rest. Vzz is the tensor's principal value of largest size. A coupling is the size of eQVzz/h, for the isotope's tabulated quadrupole moment Q (Stone, IAEA, INDC(NDS)-0833, 2021).", "The gradient at Ni is less sure than the known error says. In our repeats of gradients over 0.3 × 10²¹ V/m² that passed our other checks, our DFT code's and VASP's sizes differed by over a quarter at 17 of 48 sites of Ni and 12 of 44 of Ir, against 4% of all others.", "The gradients are those of the magnetic state, whose order, uneven filling of the orbitals or slight distortion can give a site a gradient or an asymmetry that the structure's symmetry forbids. Where it makes a site's atoms differ, the largest is given. An NQR line leaves out the hyperfine field of that order, which would split it.", "The remaining notes are on the crystal's structure and ground state.", "r²SCAN puts the magnetic metals Cr, Fe and Co too low in energy beside many of their compounds, so one that has been made can seem unstable, most of all where that element is among its competing phases.", "r²SCAN can give a metal moments that are too large, or that the real one lacks, and can choose the wrong order."], "caution": "Some of these results are doubtful; see the notes after them.", "values": {"sites": {"Cr": {"Vzz_1e21_V_per_m2": 1.12, "asymmetry": 0.0, "Vzz_axis": "along c", "isotope": "53Cr", "quadrupole_coupling_size_MHz": 4.07, "highest_NQR_line_MHz": 2.04}, "Ni": {"Vzz_1e21_V_per_m2": -1.9, "asymmetry": 0.43, "isotope": "61Ni", "quadrupole_coupling_size_MHz": 7.44, "highest_NQR_line_MHz": 3.84}, "Rh": {"Vzz_1e21_V_per_m2": -4.21, "asymmetry": 0.0}}}, "structure": {"cell": {"a": 3.61, "c": 3.669}, "sites": [["Cr", "1a", 0, 0, 0], ["Ni", "2e", 0, 0.5, 0.5], ["Rh", "1c", 0.5, 0.5, 0]], "relaxed_in": "r²SCAN", "starting_structure": "a calculated one from the Alexandria database"}, "ground_state": {"method": "r²SCAN", "program": "our DFT code", "energy_above_hull_meV_per_atom": 41, "magnetic_order": "ferrimagnetic"}, "notes_on_the_results": {"notes": ["By Löwdin's projections, Cr's d orbitals hold 5.02 electrons, and dxy + dx²−y² − (dxz + dyz)/2 − dz² is +0.01, with z along the axis of Vzz. These counts move charge from anions to cations, so they compare only between sites with like neighbours, and to about 0.03 electron. A positive imbalance makes Vzz more positive, but uneven p orbitals, which aren't counted, often outweigh it.", "At Ni and Rh, a coarser mesh of k-points may change the gradient by up to a quarter, or by 0.04 × 10²¹ V/m² where it is small."]}, "run_times": {"this_property": ["Our DFT code, r²SCAN single point with electric field gradients, 2 runs (4 atoms, spin-polarised): 43 s (8,092 k-points) and 1.8 min (20,328 k-points) on 16 vCPUs (AMD EPYC).", "Our DFT code, r²SCAN single point (4 atoms, 4,212 k-points, spin-polarised): 90 s on 4 vCPUs (AMD EPYC).", "Together these used 45 vCPU-minutes."]}}